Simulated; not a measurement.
{"material": "amorphous Zr₀.₆Hf₀.₄O₂ on monolayer MoS₂", "family": "amorphous insulators on monolayer channels", "design": {"channel": "MoS2", "host": "Zr", "guest": "Hf", "share": 0.4, "nitrogen": 0}, "what": "one periodic stack of partly crystallised Zr₀.₆Hf₀.₄O₂ and monolayer MoS₂, with two interfaces", "formula": "Hf14Mo12Zr21H8O74S24", "method": "A stack is periodic, with one perfect trigonal prismatic sheet of 12 formula units between the two faces of a film of the insulator. The film was melted and quenched alone by the learned potential PET-MAD, with every mass set to 25 u, and four hydrogens on each face, which extra anions balance (two H₂O in an oxide). Restraints kept it within 21 Å, the anions apart, and each hydrogen on an anion near its face. That potential, with D3's dispersion, laid the sheet on the film and set the stack's height. Then r²SCAN+rVV10 relaxed its atoms for up to about eight steps at Γ, and r²SCAN at one other k-point lined up the sheet and the film's middle by the potentials at their atoms. The insulator's edges are medians over 6 cells of the glass alone, which PET-MAD quenched and r²SCAN relaxed. They are from PBE0 with 1/ε∞ of exact exchange, in one snapshot of PET-MAD's zero-point and 300 K vibrations. The sheet is cut from the 2H crystal, as r²SCAN+rVV10 relaxes that. Its edges are the free sheet's in HSE06, each moved as spin–orbit coupling moves r²SCAN's. The code is our DFT code, but for the crystal, the spin–orbit shifts and the glass's ε∞, which are VASP's.", "check_against_measurements": {"summary": "This method failed its check, against 20 barriers for holes by photoemission on MoS₂ and WS₂ of one or more layers. A change of insulator was 1.31 eV off (root mean square), where 0.5 was allowed and predicting no change gives 1.28. The values were 1.0 eV off, and the worst, one each of TiO₂ and ZnO, 2.5 eV. Three changes of channel on silica were 0.95 eV off, against 0.57. Six conduction edges by internal photoemission were from 0.4 eV too low to 1.4 eV too high. These figures are from before hydrogen was tethered to the anions in the melt. The channel's gap, which the barrier for electrons subtracts, is unchecked, as are the density, the permittivity and the bonds.", "properties": {}}, "caveats": ["The barriers rest on the dipoles of the film's faces, which the potential and the assumed amount of hydrogen set, and the standard errors leave that out. The potential feels no long-range field, and nothing keeps a film unpolarised. So a stack's barriers are for the film's middle, between faces whose own can differ by 2 eV. An insulator that is grown on a sheet may meet it quite differently, and its screening of the sheet's gap isn't included.", "A stack has a gap if r²SCAN gives it over 0.3 eV at its one k-point. The others are averaged in, and the mean is unsound if they are the majority.", "By our own rule, a cell is partly crystallised if its cations' strongest Bragg peak is over half a perfect crystal's. Glassy ones have 0.15 to 0.4 of it, and some lie between.", "The hybrid's gaps of these glasses can miss those of real films by about 2 eV either way. Silica's is 9.9 eV against a measured 8.9 (Afanas'ev and Stesmans, 2000).", "The quick quench leaves defects in some films, such as molecules of water, or silicon with under four anions."], "against_photoemission": "This very pair wasn't compared. In the check's ZrO₂ on monolayer MoS₂, the barrier for holes is 1.51 eV below one group's measured value. In the check's ZrO₂ on multilayer MoS₂, the barrier for holes is 0.23 eV above one group's measured value. Those two groups' measurements conflict by about 1.7 eV, once the calculated change with thickness is allowed for. This design may miss by another amount.", "this_stack": {"electron_barrier_ev": 2.271, "hole_barrier_ev": 1.274, "r2scan_gap_at_one_k_point_ev": 2.114}, "mean_of_all_stacks": {"electron_barrier_ev": 2.034, "hole_barrier_ev": 1.511, "percent_with_a_gap": 100.0}, "partly_crystallised": true, "strongest_bragg_peak_of_the_cations": 0.686, "closest_pair_across_without_hydrogen": {"atoms": "S–O", "angstrom": 3.05}, "hydrogens_on_no_anion": 0, "oxygens_with_two_or_more_hydrogens": 0, "quench_ps": 14.7, "structure_from_learned_potential": {"lattice_angstrom": [[11.0, 0.0, 0.0], [-5.5, 9.526, 0.0], [0.0, 0.0, 24.537]], "sites_fractional": [["Mo", 0.1755, 0.6712, 0.0727], ["S", 0.8437, 0.3397, 0.0087], ["S", 0.8442, 0.3401, 0.1353], ["Mo", 0.3436, 0.0079, 0.0729], ["S", 0.0109, 0.6731, 0.0089], ["S", 0.0098, 0.6733, 0.1357], ["Mo", 0.1781, 0.1729, 0.0717], ["S", 0.8443, 0.8397, 0.0085], ["S", 0.8439, 0.839, 0.1353], ["Mo", 0.3441, 0.5056, 0.0721], ["S", 0.0108, 0.1732, 0.0086], ["S", 0.0126, 0.1748, 0.1344], ["Mo", 0.5121, 0.839, 0.0728], ["S", 0.1776, 0.5067, 0.0088], ["S", 0.1775, 0.5059, 0.1358], ["Mo", 0.511, 0.3398, 0.072], ["S", 0.1776, 0.006, 0.0087], ["S", 0.1759, 0.0067, 0.1356], ["Mo", 0.678, 0.6727, 0.0718], ["S", 0.3446, 0.3396, 0.0084], ["S", 0.3443, 0.3392, 0.1354], ["Mo", 0.8443, 0.0062, 0.0721], ["S", 0.5112, 0.6732, 0.0088], ["S", 0.5116, 0.6718, 0.1355], ["Mo", 0.6775, 0.174, 0.0722], ["S", 0.3447, 0.8399, 0.0112], ["S", 0.3438, 0.8387, 0.1352], ["Mo", 0.8441, 0.5063, 0.072], ["S", 0.5105, 0.1729, 0.009], ["S", 0.5116, 0.1749, 0.1357], ["Mo", 0.0106, 0.8398, 0.072], ["S", 0.6778, 0.5063, 0.0087], ["S", 0.6775, 0.5067, 0.1352], ["Mo", 0.0106, 0.3403, 0.0719], ["S", 0.6769, 0.0065, 0.0092], ["S", 0.6775, 0.0076, 0.1357], ["O", 0.7315, 0.6651, 0.5458], ["Hf", 0.4087, 0.6696, 0.6327], ["Zr", 0.2659, 0.506, 0.4368], ["O", 0.3727, 0.2102, 0.5331], ["O", 0.5627, 0.5373, 0.3539], ["O", 0.4904, 0.6333, 0.4629], ["O", 0.6214, 0.4041, 0.5666], ["O", 0.3046, 0.8076, 0.8917], ["O", 0.8192, 0.0221, 0.5578], ["O", 0.205, 0.5153, 0.5916], ["O", 0.3031, 0.4199, 0.506], ["Hf", 0.7497, 0.1616, 0.5991], ["O", 0.5873, 0.9582, 0.5889], ["Zr", 0.5094, 0.8337, 0.5082], ["O", 0.7563, 0.5617, 0.6695], ["O", 0.0724, 0.3317, 0.7498], ["O", 0.6856, 0.89, 0.4611], ["Hf", 0.8931, 0.3571, 0.4559], ["Zr", 0.048, 0.4637, 0.6546], ["O", 0.764, 0.6715, 0.4172], ["O", 0.8544, 0.0165, 0.2427], ["O", 0.8229, 0.0461, 0.7543], ["O", 0.0862, 0.4606, 0.4954], ["Hf", 0.43, 0.2591, 0.6173], ["O", 0.7692, 0.2556, 0.5263], ["Zr", 0.4535, 0.0972, 0.3057], ["O", 0.5632, 0.4077, 0.4636], ["O", 0.5023, 0.875, 0.7902], ["Zr", 0.5221, 0.5123, 0.5259], ["O", 0.4791, 0.004, 0.4869], ["O", 0.2532, 0.9446, 0.7899], ["O", 0.8483, 0.7897, 0.7649], ["O", 0.535, 0.7058, 0.5636], ["O", 0.6736, 0.1421, 0.6817], ["O", 0.5254, 0.153, 0.7769], ["O", 0.4047, 0.8201, 0.675], ["O", 0.2236, 0.9596, 0.5817], ["O", 0.5412, 0.1561, 0.5908], ["Hf", 0.5658, 0.2317, 0.5032], ["O", 0.3123, 0.7209, 0.4681], ["O", 0.3997, 0.9409, 0.3568], ["O", 0.0975, 0.7623, 0.3907], ["O", 0.2101, 0.1896, 0.6291], ["O", 0.7985, 0.2899, 0.7742], ["O", 0.3383, 0.4676, 0.273], ["O", 0.0879, 0.1482, 0.5234], ["O", 0.6824, 0.2772, 0.4321], ["O", 0.8814, 0.5202, 0.4139], ["Hf", 0.004, 0.4524, 0.7948], ["O", 0.2935, 0.1673, 0.2949], ["O", 0.334, 0.0613, 0.6704], ["O", 0.2892, 0.063, 0.4398], ["Hf", 0.8888, 0.0373, 0.4812], ["Zr", 0.3469, 0.6459, 0.2907], ["O", 0.966, 0.403, 0.8706], ["O", 0.2688, 0.5227, 0.6869], ["O", 0.1103, 0.0423, 0.7299], ["Hf", 0.6716, 0.4447, 0.3918], ["O", 0.0865, 0.8036, 0.69], ["O", 0.3441, 0.9982, 0.2397], ["Zr", 0.6836, 0.6484, 0.7274], ["O", 0.4987, 0.8061, 0.2514], ["Zr", 0.2845, 0.7818, 0.8157], ["Hf", 0.0989, 0.9585, 0.6441], ["O", 0.8233, 0.4925, 0.3174], ["Zr", 0.9477, 0.7184, 0.4538], ["Zr", 0.1426, 0.6421, 0.5355], ["O", 0.9592, 0.5017, 0.7183], ["Zr", 0.6777, 0.9666, 0.2789], ["O", 0.9171, 0.9813, 0.6525], ["O", 0.507, 0.6125, 0.7641], ["O", 0.0822, 0.4714, 0.3912], ["O", 0.6919, 0.8815, 0.3464], ["O", 0.4084, 0.4361, 0.6013], ["O", 0.3969, 0.6533, 0.3693], ["Hf", 0.1877, 0.0334, 0.5088], ["O", 0.9109, 0.1941, 0.438], ["Zr", 0.7616, 0.8308, 0.5983], ["O", 0.1605, 0.6315, 0.2865], ["Zr", 0.9898, 0.1332, 0.711], ["Zr", 0.4027, 0.9513, 0.619], ["O", 0.821, 0.3756, 0.6292], ["O", 0.2329, 0.5719, 0.8057], ["O", 0.6221, 0.7316, 0.6617], ["Hf", 0.377, 0.3645, 0.3298], ["O", 0.337, 0.7728, 0.5723], ["Zr", 0.1917, 0.3226, 0.5732], ["O", 0.9812, 0.9198, 0.4687], ["Zr", 0.6604, 0.0828, 0.7587], ["Hf", 0.613, 0.7199, 0.3956], ["O", 0.3244, 0.2988, 0.774], ["Zr", 0.7297, 0.3689, 0.7069], ["Zr", 0.0448, 0.8258, 0.7627], ["O", 0.9803, 0.257, 0.6337], ["O", 0.0384, 0.6118, 0.6078], ["O", 0.2677, 0.3564, 0.3923], ["O", 0.5222, 0.2919, 0.3429], ["Zr", 0.305, 0.4659, 0.7602], ["Zr", 0.3076, 0.8963, 0.4281], ["O", 0.7022, 0.4883, 0.7709], ["O", 0.0666, 0.6732, 0.8036], ["O", 0.9318, 0.7958, 0.6017], ["Hf", 0.829, 0.5702, 0.5908], ["O", 0.6376, 0.1217, 0.2845], ["O", 0.5205, 0.3138, 0.6913], ["O", 0.9229, 0.5761, 0.5143], ["O", 0.1466, 0.8187, 0.4944], ["Hf", 0.0289, 0.5849, 0.3473], ["Zr", 0.3567, 0.1462, 0.7472], ["H", 0.7918, 0.4619, 0.2808], ["H", 0.2227, 0.1158, 0.268], ["H", 0.9168, 0.0719, 0.214], ["H", 0.3579, 0.9273, 0.2226], ["H", 0.9215, 0.375, 0.9055], ["H", 0.6489, 0.4346, 0.8018], ["H", 0.2879, 0.7636, 0.9268], ["H", 0.523, 0.8003, 0.7814]]}, "structure_after_r2scan": {"lattice_angstrom": [[11.0, 0.0, 0.0], [-5.5, 9.526, 0.0], [0.0, 0.0, 24.537]], "sites_fractional": [["Mo", 0.1821, 0.6629, 0.0759], ["S", 0.8497, 0.331, 0.0118], ["S", 0.8502, 0.331, 0.1391], ["Mo", 0.35, 0.9987, 0.076], ["S", 0.0168, 0.6642, 0.0118], ["S", 0.0162, 0.6644, 0.1395], ["Mo", 0.1841, 0.1644, 0.0749], ["S", 0.8502, 0.8312, 0.0118], ["S", 0.8503, 0.8311, 0.1391], ["Mo", 0.3501, 0.4977, 0.0755], ["S", 0.0166, 0.1643, 0.0116], ["S", 0.0185, 0.1656, 0.138], ["Mo", 0.5176, 0.8303, 0.076], ["S", 0.1837, 0.4981, 0.0117], ["S", 0.1834, 0.4972, 0.1395], ["Mo", 0.5171, 0.3312, 0.0754], ["S", 0.1839, 0.9974, 0.0116], ["S", 0.183, 0.9984, 0.1392], ["Mo", 0.6836, 0.6643, 0.0755], ["S", 0.3508, 0.3316, 0.0116], ["S", 0.3502, 0.3307, 0.139], ["Mo", 0.85, 0.9976, 0.0755], ["S", 0.517, 0.6643, 0.0119], ["S", 0.517, 0.6631, 0.1394], ["Mo", 0.683, 0.1643, 0.0755], ["S", 0.3503, 0.8307, 0.014], ["S", 0.3496, 0.8301, 0.1388], ["Mo", 0.8502, 0.4979, 0.0755], ["S", 0.5164, 0.1641, 0.0119], ["S", 0.5171, 0.1652, 0.1394], ["Mo", 0.017, 0.8312, 0.0754], ["S", 0.6838, 0.4979, 0.0118], ["S", 0.6836, 0.4976, 0.1393], ["Mo", 0.0172, 0.3317, 0.0752], ["S", 0.6831, 0.9972, 0.0121], ["S", 0.6831, 0.9978, 0.1393], ["O", 0.7283, 0.6665, 0.5445], ["Hf", 0.4061, 0.6717, 0.6316], ["Zr", 0.2621, 0.5068, 0.4355], ["O", 0.3709, 0.2107, 0.5307], ["O", 0.5594, 0.5381, 0.3529], ["O", 0.4876, 0.6348, 0.4621], ["O", 0.6171, 0.4054, 0.5655], ["O", 0.3099, 0.8265, 0.8908], ["O", 0.8178, 0.024, 0.5564], ["O", 0.1991, 0.5168, 0.5911], ["O", 0.2994, 0.4206, 0.5043], ["Hf", 0.7475, 0.1633, 0.5981], ["O", 0.5852, 0.9585, 0.5873], ["Zr", 0.5067, 0.8349, 0.5075], ["O", 0.7542, 0.562, 0.6688], ["O", 0.071, 0.3375, 0.7472], ["O", 0.6826, 0.8908, 0.4605], ["Hf", 0.8907, 0.3592, 0.4552], ["Zr", 0.0413, 0.4649, 0.6538], ["O", 0.7613, 0.6731, 0.416], ["O", 0.8598, 0.0225, 0.2455], ["O", 0.8254, 0.0523, 0.7513], ["O", 0.0833, 0.461, 0.4949], ["Hf", 0.4257, 0.2591, 0.6149], ["O", 0.768, 0.2598, 0.5254], ["Zr", 0.4505, 0.0978, 0.306], ["O", 0.5612, 0.4089, 0.4624], ["O", 0.5024, 0.8797, 0.7896], ["Zr", 0.5181, 0.5129, 0.5245], ["O", 0.4753, 0.0049, 0.4858], ["O", 0.2585, 0.9507, 0.7868], ["O", 0.8479, 0.7924, 0.7617], ["O", 0.5304, 0.7059, 0.5625], ["O", 0.6709, 0.1408, 0.6798], ["O", 0.5359, 0.1707, 0.7693], ["O", 0.404, 0.8227, 0.6742], ["O", 0.2225, 0.9639, 0.5801], ["O", 0.5395, 0.1573, 0.5891], ["Hf", 0.5642, 0.2326, 0.5018], ["O", 0.3083, 0.7206, 0.4676], ["O", 0.398, 0.9399, 0.356], ["O", 0.0949, 0.762, 0.3899], ["O", 0.2051, 0.1905, 0.6277], ["O", 0.8004, 0.2911, 0.7733], ["O", 0.3376, 0.4715, 0.2721], ["O", 0.0855, 0.1493, 0.522], ["O", 0.6799, 0.2775, 0.4305], ["O", 0.8784, 0.5214, 0.4133], ["Hf", 0.0041, 0.4585, 0.7927], ["O", 0.294, 0.17, 0.2919], ["O", 0.3325, 0.064, 0.6687], ["O", 0.2837, 0.0608, 0.4371], ["Hf", 0.8869, 0.0383, 0.4801], ["Zr", 0.3469, 0.6496, 0.2906], ["O", 0.9661, 0.4085, 0.8692], ["O", 0.2695, 0.5252, 0.6856], ["O", 0.1105, 0.0453, 0.7277], ["Hf", 0.669, 0.4466, 0.3908], ["O", 0.0854, 0.8062, 0.689], ["O", 0.3408, 0.9896, 0.2406], ["Zr", 0.6817, 0.6496, 0.7257], ["O", 0.4991, 0.8096, 0.2506], ["Zr", 0.2851, 0.7879, 0.8158], ["Hf", 0.0959, 0.9588, 0.6423], ["O", 0.8205, 0.4981, 0.3165], ["Zr", 0.9441, 0.7186, 0.453], ["Zr", 0.1388, 0.6426, 0.5352], ["O", 0.9545, 0.5054, 0.7177], ["Zr", 0.6776, 0.9697, 0.2791], ["O", 0.9144, 0.9823, 0.6512], ["O", 0.5059, 0.6159, 0.7631], ["O", 0.0775, 0.472, 0.3905], ["O", 0.6894, 0.8834, 0.3462], ["O", 0.4027, 0.4353, 0.5989], ["O", 0.3944, 0.6569, 0.3691], ["Hf", 0.1852, 0.0345, 0.5067], ["O", 0.909, 0.1962, 0.4379], ["Zr", 0.7592, 0.8329, 0.5972], ["O", 0.1602, 0.6337, 0.2866], ["Zr", 0.9927, 0.139, 0.7079], ["Zr", 0.4019, 0.9538, 0.618], ["O", 0.8171, 0.3755, 0.6292], ["O", 0.2321, 0.5776, 0.8045], ["O", 0.6193, 0.7322, 0.6603], ["Hf", 0.3752, 0.3666, 0.3285], ["O", 0.3336, 0.775, 0.5718], ["Zr", 0.1876, 0.3246, 0.5716], ["O", 0.9781, 0.9202, 0.4673], ["Zr", 0.662, 0.0841, 0.757], ["Hf", 0.61, 0.7209, 0.3953], ["O", 0.3204, 0.3011, 0.7715], ["Zr", 0.7214, 0.3659, 0.7077], ["Zr", 0.0454, 0.8316, 0.7614], ["O", 0.9777, 0.2585, 0.6319], ["O", 0.0331, 0.6128, 0.6073], ["O", 0.2655, 0.3591, 0.3905], ["O", 0.5195, 0.2933, 0.3419], ["Zr", 0.3036, 0.4705, 0.7593], ["Zr", 0.3034, 0.8944, 0.4272], ["O", 0.6984, 0.4896, 0.7707], ["O", 0.0678, 0.6805, 0.8029], ["O", 0.9293, 0.7973, 0.6], ["Hf", 0.8237, 0.5702, 0.5901], ["O", 0.6351, 0.123, 0.2843], ["O", 0.5165, 0.32, 0.6882], ["O", 0.9195, 0.5762, 0.5137], ["O", 0.1433, 0.8196, 0.4936], ["Hf", 0.0254, 0.5856, 0.3463], ["Zr", 0.356, 0.1506, 0.7448], ["H", 0.7869, 0.4724, 0.2797], ["H", 0.2188, 0.1142, 0.2671], ["H", 0.9321, 0.0969, 0.2243], ["H", 0.3558, 0.913, 0.2307], ["H", 0.8987, 0.3685, 0.8979], ["H", 0.6401, 0.4358, 0.8008], ["H", 0.3203, 0.824, 0.9298], ["H", 0.5206, 0.8036, 0.7798]]}, "definitions": "The barrier for holes is the channel's valence edge less the insulator's, and that for electrons is the insulator's conduction edge less the channel's. By our own rule, the glass's valence edge passes over one filled level for every 20 anions, which in oxides usually puts it 0.2 to 0.7 eV under the highest, and with nitrogen can put it further. Its conduction edge passes over up to as many empty levels that are spread over fewer than ten atoms.", "run_times": ["r²SCAN and HSE06 on the channel in our DFT code, 2 runs (3 to 12 atoms): 8 to 30 s each on 16 vCPUs (AMD EPYC, Intel Xeon).", "melt, quench and vibrations of the glass with PET-MAD, 6 runs (99 atoms): 1,718 to 1,877 s each on 4 vCPUs (AMD EPYC).", "r²SCAN relaxation of the glass in our DFT code, 6 runs (99 atoms): 141 to 843 s each on 16 vCPUs (AMD EPYC, Intel Xeon).", "levels of the glass in our DFT code, once with HSE06 and twice with dielectric-dependent PBE0, 6 runs (99 atoms): 269 to 452 s each on 16 vCPUs (AMD EPYC).", "melt and quench of the film with PET-MAD, 16 runs (117 atoms): 1,356 to 2,166 s each on 4 vCPUs (AMD EPYC).", "relaxation of the sheet on the film with PET-MAD and D3, 16 runs (153 atoms): 486 to 615 s each on 4 vCPUs (AMD EPYC).", "r²SCAN+rVV10 relaxation of the stack in our DFT code, 16 runs (153 atoms): 66 to 171 s each on 16 vCPUs (AMD EPYC, Intel Xeon)."]}